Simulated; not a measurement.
{"formula": "Ba2V2O7", "space_group": "C2/m", "property": "orbital make-up of the electronic states", "method": {"name": "r²SCAN, with Löwdin's projections of the states", "program": "our DFT code", "known_error": "In our tests on 61 crystals, our DFT code and VASP agreed within 0.05 eV on a centre and 1 point on a share nine times in ten, but another choice of orbitals often changes a share by 10 to 60% of itself, and typically moves a centre by 0.1 eV, or by 0.3 for an early metal's d and 0.7 for a metal's p."}, "notes": ["Our DFT code projects the states on free atoms' orbitals, made orthogonal by Löwdin's method, and our own script averages over energy, so counts and shares are approximate.", "A shell's centre is the mean energy of the middle 80% of its filled states, over all its element's atoms, and its marks are the means around their 10% and 90% points. Its count includes its share of the bonds, so a formally empty shell has one too.", "What a shell has below the lowest energy that is counted, as in the 2s bands of N, O and F, is left out, so its count can be short.", "Energies are from the valence-band top, and states are counted down to −12 eV, or −17 for Ba 5p. A shell may have gaps between its marks, so its centre is a mean and needn't be a level. Weight in a distant band can pull a mark far out, and the centre too.", "The shares of the highest filled and the lowest empty state are means over any states that are degenerate with them. Those within 0.3 eV can differ, since a flatter band nearby can outweigh that state.", "The rest of the states lies in shells that aren't named, such as most elements' outer s, or in no orbital, as between the atoms. Most metals' empty p shells aren't projected on, so their neighbours' counts and shares take in part of that weight.", "The empty d shell of Ba is projected on for the shares, and not for the counts.", "The d shell of Ba is wide enough to take in part of the neighbours' states, so its weight in the filled states can be too high.", "These states are calculated without spin–orbit coupling, which would split Ba 5p.", "The remaining notes are on the crystal's structure and ground state.", "In our tests on thirteen oxides of pentavalent V, the gap in r²SCAN was from 13% narrower than the measured one to 30% wider, and more often wider."], "caution": "The crystal's structure or ground state is in some doubt; see the notes after the results.", "structure": {"cell": {"a": 8.005, "b": 10.128, "c": 5.053, "beta": 99.84}, "sites": [["Ba", "4g", 0, 0.2951, 0], ["V", "4i", 0.2138, 0, 0.43], ["O", "2c", 0, 0, 0.5], ["O", "4i", 0.3537, 0, 0.7186], ["O", "8j", 0.2426, 0.1368, 0.2519]], "relaxed_in": "r²SCAN", "starting_structure": "a calculated one from the Alexandria database"}, "values": {"filled_shells": {"Ba 5p": {"electrons_per_atom": 5.9, "centre_eV": -9.98, "lower_mark_eV": -10.1, "upper_mark_eV": -9.1}, "V 3d": {"electrons_per_atom": 3.0, "centre_eV": -2.73, "lower_mark_eV": -3.6, "upper_mark_eV": -2.0}, "O 2p": {"electrons_per_atom": 4.9, "centre_eV": -1.7, "lower_mark_eV": -3.2, "upper_mark_eV": -0.3}}, "shares_within_0.3_eV_of_the_valence_band_top_percent": {"O 2p": 96, "Ba 5d": 2, "the rest": 2}, "shares_within_0.3_eV_of_the_conduction_band_bottom_percent": {"V 3d": 69, "O 2p": 23, "Ba 5d": 4, "the rest": 3}, "shares_of_the_highest_filled_state_percent": {"O 2p": 98, "Ba 5d": 1, "the rest": 2}, "shares_of_the_lowest_empty_state_percent": {"V 3d": 69, "O 2p": 17, "Ba 5d": 11, "the rest": 2}}, "ground_state": {"method": "r²SCAN", "program": "our DFT code", "energy_above_hull_meV_per_atom": 64, "magnetic_order": "none"}, "notes_on_the_results": {"notes": ["The highest energy at which Ba 5p holds most of the states is −9.77 eV, and the next band begins 5.70 eV above that.", "The remaining notes are on the crystal's structure and ground state.", "The crystal lies 64 meV per atom above another structure of this formula, one from the Materials Project in space group P-1."]}, "run_times": {"this_property": ["Our DFT code, r²SCAN single point with density of states, 2 runs (11 atoms, 80 k-points, 891-point k-mesh for the density of states): 15 to 20 s each on 16 vCPUs (AMD EPYC).", "Of these, the runs added for the analysis of the shells (methods run: r²SCAN) used 5.3 vCPU-minutes.", "Of these, the runs added for the analysis of the band edges (methods run: r²SCAN) used 4.0 vCPU-minutes.", "A calculation may also rest on runs that weren't added for it."]}}